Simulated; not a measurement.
{"formula": "KAg2PS4", "space_group": "I-42m", "property": "a calculation that gave no result", "of": "the paramagnet's gap, local moments and mass enhancement, from its d electrons' repulsion", "method": {"name": "DFT+DMFT, starting from the crystal as relaxed in r²SCAN", "program": "Quantum ESPRESSO 7.5", "settings": {"double_counting": "fixed", "bands": "pbesol", "kelvin": 600, "anion_u": true}, "in_general": "Dynamical mean-field theory solves open d shells' density–density repulsion by quantum Monte Carlo, without magnetic order, spin–orbit coupling or correlations between atoms. It starts from DFT, with a fixed U lowering anions' p levels. U is from linear response (±0.5 eV), and J 70% of the atom's. Gaps are mostly within 1 eV of measurement (Fe₂O₃'s is nearly doubled), γ within about threefold. Some Mott insulators stay metallic. This calculation starts from PBEsol's bands. In our tests its gaps on r²SCAN's and PBEsol's bands differed by up to about 0.8 eV, either way. On r²SCAN's its γ was lower in 9 of 10 metals, typically by 15%, and so further below measurement in 8. On r²SCAN's bands over a third of the high-spin oxides of Mn, Fe and Co didn't settle, and so got no values. On PBEsol's, the fluoride MnF₂'s gap is 2 to 4 eV too narrow. Quantum ESPRESSO gives the bands and U. TRIQS gives the orbitals and lattice sums, and w2dynamics the Monte Carlo, which TRIQS repeats. Our own scripts run the loop, fit the self-energy, and derive gaps, masses and γ."}, "notes": ["Its times may leave out other runs that it had begun."], "structure": {"cell": {"a": 6.632, "c": 8.247}, "sites": [["K", "2a", 0, 0, 0], ["Ag", "4d", 0, 0.5, 0.25], ["P", "2b", 0, 0, 0.5], ["S", "8i", 0.1813, 0.1813, 0.3601]], "relaxed_in": "r²SCAN", "starting_structure": "a measured one from the Crystallography Open Database"}, "notes_on_the_results": {"notes": ["In PBEsol without spin, the d shell of Ag has under 0.25 states in the nearest 1.5 eV of the filled bands or of the empty ones. That is this method's cut-off, so it finds no open shell to correlate."]}, "run_times": {"this_calculation": ["Quantum ESPRESSO, PBEsol ground state with its orbital projections (8 atoms): 30 s on 16 vCPUs (AMD EPYC)."]}}